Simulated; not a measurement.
{"formula": "Na2CuO2", "space_group": "Immm", "property": "magnetic ground state among collinear orders", "method": {"name": "r²SCAN", "program": "dft", "known_error": "On insulators without a U in our tests, it told rightly whether a magnet has a net moment or is an antiferromagnet in 124 of 135, missed measured ordered moments by 0.4 μB on average, and gave an order to 9 of 22 that really have none. Its competing phases and elements may have used any of our builds. Put on one zero, their energies agreed within 0.13 meV per atom in nine of ten, but about one magnetic run in fifty ended in another state."}, "notes": ["The moments are spins alone, and a site's is that within a sphere whose radius is about 0.4 of its atom's shortest bond.", "r²SCAN binds monovalent Cu in oxides too weakly against divalent Cu and the metal, by about 0.1 eV for each Cu atom in our test against measurement. So it makes Cu₂O unstable against CuO and Cu, though the real one is stable."], "caution": "Some of these results are doubtful; see the notes after them.", "structure": {"cell": {"a": 2.941, "b": 4.479, "c": 9.811}, "sites": [["Na", "4i", 0, 0, 0.3127], ["Cu", "2a", 0, 0, 0], ["O", "4j", 0.5, 0, 0.1322]], "relaxed_in": "r²SCAN", "starting_structure": "a calculated one from the Materials Project"}, "values": {"magnetic_order": "antiferromagnetic", "kind_of_order_is_decided_in_this_method": true, "net_moment_μB_per_formula_unit": 0.0, "site_moments_μB": {"Cu": [0.6, -0.6], "O": [0.19, -0.19, 0.0]}, "list_of_orders": [{"order": "the ground state's order (spins opposed in half of the Cu–Cu pairs at 2.94 Å, half at 4.48 Å and 1/4 at 5.59 Å)", "energy_meV_per_magnetic_atom": -12.2}, {"order": "spins opposed in half of the Cu–Cu pairs at 2.94 Å, half at 4.48 Å and half at 5.59 Å", "energy_meV_per_magnetic_atom": -12.1}, {"order": "spins opposed in half of the Cu–Cu pairs at 2.94 Å, half at 4.48 Å and 3/4 at 5.59 Å", "energy_meV_per_magnetic_atom": -11.9}, {"order": "spins opposed in half of the Cu–Cu pairs at 2.94 Å, none at 4.48 Å and 1/4 at 5.59 Å", "energy_meV_per_magnetic_atom": -11.9}, {"order": "parallel spins", "energy_meV_per_magnetic_atom": 0}, {"order": "spins opposed in all of the Cu–Cu pairs at 2.94 Å, all at 4.48 Å and half at 5.59 Å", "energy_meV_per_magnetic_atom": 7.8}]}, "ground_state": {"method": "r²SCAN", "program": "dft", "energy_above_hull_meV_per_atom": 25}, "notes_on_the_results": {"notes": ["By their coarse meshes of k-points, the list's energies can be several meV off.", "Another structure of this formula, one from the Materials Project in space group Cmc2_1, lies 11 meV per atom below the crystal.", "Spins are opposed in half of the Cu–Cu pairs at 2.94 Å. The spins form (110) layers 2.5 Å apart, two up and two down.", "This is the lowest state found from 11 collinear starts. The list's distances and energies, per Cu, are from rougher runs with fewer k-points, on the structure relaxed from parallel spins. With the two compared states relaxed and with the full k-points, this state lies 13.1 meV per Cu below parallel spins. The list leaves out further states, from −11.6 up.", "Without a U, the gap in r²SCAN of a compound with moments on an open d shell can be several times too narrow."]}}